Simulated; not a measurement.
{"formula": "FeP4", "space_group": "C2/c", "property": "spin–orbit splittings at the band edges", "method": {"name": "r²SCAN with spin–orbit coupling", "program": "dft", "known_error": "In our tests on 11 semiconductors with no atom heavier than tellurium, r²SCAN's split-off energies were typically 5% under the measured ones (in Carrier and Wei, arXiv:cond-mat/0403409), while its gaps are usually too narrow, and its spin splittings have had only one test against measurement (Sakano et al., arXiv:1205.3005)."}, "notes": ["The bands, and so the gap, were made self-consistent with spin–orbit coupling, with no atom moved.", "The crystal has an inversion, which with time reversal keeps every level twofold, so no band's spins are split.", "Coordinates of k are in the reciprocal axes of the conventional cell.", "The remaining notes are on the crystal's structure and ground state.", "A crystal with this formula and space group has been made, but this one began from another, predicted structure, and needn't have the same arrangement of atoms."], "structure": {"cell": {"a": 5.042, "b": 10.379, "c": 16.743, "beta": 97.46}, "sites": [["Fe", "4e", 0, 0.0099, 0.25], ["Fe", "8f", 0.1708, 0.1647, 0.5847], ["P", "8f", 0.0305, 0.4828, 0.4342], ["P", "8f", 0.0592, 0.1779, 0.4501], ["P", "8f", 0.1053, 0.0079, 0.8842], ["P", "8f", 0.1334, 0.3116, 0.9004], ["P", "8f", 0.2123, 0.3424, 0.7727], ["P", "8f", 0.2145, 0.3532, 0.278]], "relaxed_in": "r²SCAN", "starting_structure": "a guess, made by putting other elements into another crystal's structure, and relaxing or resizing it with learned potentials"}, "values": {"r²SCAN_gap_without_the_coupling_eV": 1.09, "r²SCAN_gap_with_the_coupling_eV": 1.09, "valence_top_at": "zone-boundary point k = (0, 1, 0)", "conduction_bottom_at": "zone-boundary point k = (0, 1, 0)", "valence_spin_splitting_meV": 0, "valence_spin_splitting_coefficient_α_eV_Å": 0, "conduction_spin_splitting_meV": 0, "conduction_spin_splitting_coefficient_α_eV_Å": 0}, "measured": ["Measured on FeP4 (monoclinic, P21/c): band gap 0.32 eV (300 K, thermal gap, twice the resistivity activation energy, resistivity vs temperature)."], "ground_state": {"method": "r²SCAN", "program": "dft", "energy_above_hull_meV_per_atom": 0, "magnetic_order": "none"}, "notes_on_the_results": {"notes": ["Without the coupling, neither edge is a threefold level that lies clear of the other bands, so no split-off energy is given.", "The remaining notes are on the crystal's structure and ground state.", "At its size, the gap in r²SCAN is typically 20 to 40% too narrow, by our tests, and can be under half the real one."]}, "run_times": {"this_property": ["r²SCAN+SOC single point with band energies (30 atoms, 30 k-points, with a search for the band edges over many further k-points): 61 s on 16 vCPUs (AMD EPYC)."]}}